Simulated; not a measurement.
{"formula": "MgZnS2", "space_group": "Pmn2_1", "property": "infrared spectrum", "method": {"name": "r²SCAN, from the harmonic vibrations at Γ and the Born charges", "program": "dft", "known_error": "In our tests of r²SCAN on 200 measured infrared and Raman lines of 41 crystals, half of the frequencies were within 1.6% and nine in ten within 7%, soft ones worst, but no intensity was compared with a measurement."}, "notes": ["By symmetry, the optical modes are 4A2, seen in Raman spectra alone; and 7A1 + 3B1 + 7B2, seen in both Raman and infrared spectra.", "Only a few kinds of bond are examined in naming a mode's motion, so it may also stretch others.", "The lines are at their harmonic, transverse frequencies. Stability away from Γ wasn't calculated. Intensities are areas, averaged over directions and for a mole of the formula as it's written. A relative one has the largest as 100, and is null where symmetry forbids the line. Brackets give the direction of the field that is absorbed. Only the main shares of the kinetic energy are given.", "The remaining notes are on the crystal's structure and ground state.", "The gap in r²SCAN is typically 20 to 30% too narrow, by our tests."], "caution": "Some of these results are doubtful; see the notes after them.", "values": {"infrared_active_lines": 17, "strongest_line_cm-1": 348, "its_intensity_km_per_mol": 264, "total_intensity_km_per_mol": 1324, "highest_polar_longitudinal_frequency_cm-1": 416, "lines": [{"frequency_cm-1": 77, "symmetry": "A2", "relative_intensity": null, "raman_active": true, "kinetic_energy": "Zn 65%, S 28%"}, {"frequency_cm-1": 78, "symmetry": "B1 (∥ a)", "relative_intensity": 0, "raman_active": true, "kinetic_energy": "S 43%, Zn 29%, Mg 29%"}, {"frequency_cm-1": 78, "symmetry": "A1 (∥ c)", "relative_intensity": 0, "raman_active": true, "kinetic_energy": "Zn 50%, S 35%, Mg 15%"}, {"frequency_cm-1": 111, "symmetry": "A2", "relative_intensity": null, "raman_active": true, "kinetic_energy": "S 44%, Mg 39%, Zn 17%"}, {"frequency_cm-1": 112, "symmetry": "A1 (∥ c)", "relative_intensity": 0, "raman_active": true, "kinetic_energy": "S 37%, Zn 34%, Mg 29%"}, {"frequency_cm-1": 134, "symmetry": "B2 (∥ b)", "relative_intensity": 0, "raman_active": true, "kinetic_energy": "Zn 66%, S 18%, Mg 15%"}, {"frequency_cm-1": 209, "symmetry": "A1 (∥ c)", "relative_intensity": 0, "raman_active": true, "kinetic_energy": "S 44%, Zn 37%, Mg 20%"}, {"frequency_cm-1": 210, "symmetry": "B2 (∥ b)", "relative_intensity": 9, "raman_active": true, "kinetic_energy": "Zn 64%, S 21%, Mg 15%"}, {"frequency_cm-1": 258, "symmetry": "B2 (∥ b)", "relative_intensity": 21, "raman_active": true, "kinetic_energy": "S 47%, Mg 31%, Zn 22%", "motion": "stretches Zn–S"}, {"frequency_cm-1": 261, "symmetry": "B1 (∥ a)", "relative_intensity": 74, "raman_active": true, "kinetic_energy": "S 71%, Zn 29%", "motion": "stretches Zn–S"}, {"frequency_cm-1": 270, "symmetry": "A1 (∥ c)", "relative_intensity": 73, "raman_active": true, "kinetic_energy": "S 74%, Zn 24%", "motion": "stretches Zn–S"}, {"frequency_cm-1": 273, "symmetry": "A2", "relative_intensity": null, "raman_active": true, "kinetic_energy": "S 81%, Zn 18%", "motion": "stretches Zn–S"}, {"frequency_cm-1": 293, "symmetry": "B2 (∥ b)", "relative_intensity": 9, "raman_active": true, "kinetic_energy": "S 87%"}, {"frequency_cm-1": 300, "symmetry": "A1 (∥ c)", "relative_intensity": 32, "raman_active": true, "kinetic_energy": "S 80%", "motion": "stretches Zn–S"}, {"frequency_cm-1": 318, "symmetry": "B2 (∥ b)", "relative_intensity": 11, "raman_active": true, "kinetic_energy": "S 94%", "motion": "stretches Zn–S"}, {"frequency_cm-1": 343, "symmetry": "A1 (∥ c)", "relative_intensity": 62, "raman_active": true, "kinetic_energy": "S 54%, Mg 45%", "motion": "stretches Mg–S"}, {"frequency_cm-1": 348, "symmetry": "A1 (∥ c)", "relative_intensity": 6, "raman_active": true, "kinetic_energy": "Mg 65%, S 34%", "motion": "stretches Mg–S"}, {"frequency_cm-1": 348, "symmetry": "B2 (∥ b)", "relative_intensity": 100, "raman_active": true, "kinetic_energy": "Mg 59%, S 41%", "motion": "stretches Mg–S"}, {"frequency_cm-1": 352, "symmetry": "A2", "relative_intensity": null, "raman_active": true, "kinetic_energy": "Mg 53%, S 47%", "motion": "stretches Mg–S"}, {"frequency_cm-1": 353, "symmetry": "B2 (∥ b)", "relative_intensity": 18, "raman_active": true, "kinetic_energy": "S 50%, Mg 50%", "motion": "stretches Mg–S"}, {"frequency_cm-1": 353, "symmetry": "B1 (∥ a)", "relative_intensity": 85, "raman_active": true, "kinetic_energy": "Mg 56%, S 44%", "motion": "stretches Mg–S"}]}, "structure": {"cell": {"a": 3.906, "b": 6.812, "c": 6.344}, "sites": [["Mg", "2a", 0, 0.0871, 0], ["Zn", "2a", 0, 0.4197, 0.4992], ["S", "2a", 0, 0.0943, 0.6158], ["S", "2a", 0, 0.427, 0.1282]], "relaxed_in": "r²SCAN", "starting_structure": "a calculated one from the Alexandria database"}, "ground_state": {"method": "r²SCAN", "program": "dft", "energy_above_hull_meV_per_atom": 26, "magnetic_order": "none"}, "notes_on_the_results": {"notes": ["The second strongest line, at 353 cm⁻¹, is 85% as strong as the strongest, so a small error could make them change places.", "The Born charges, as means over directions and each element's atoms, are 1.93 for Mg, 1.98 for Zn and −1.95 for S."]}, "run_times": {"this_property": ["r²SCAN DFPT Γ-point phonons, permittivity and Born charges with their ground state (8 atoms, 54 k-points, further k-points of its own for the field's response): 20 s on 16 vCPUs (AMD EPYC)."]}}